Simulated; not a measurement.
{"formula": "MgZr(PO4)2·4H2O", "space_group": "P-1", "property": "phonon spectrum", "method": {"name": "harmonic phonons by finite displacements in r²SCAN", "program": "The DFT code for the forces and phonopy 4.13 for the interpolation, with our own scripts for the force constants and sums", "known_error": "In our tests of r²SCAN on insulators without moments, the highest optical frequency at Γ, without any longitudinal shift, was typically 1.3% from the measured one (91 crystals) and the entropy at 298 K 1.2% (62), with nine in ten within about 6 and 4%, but one soft polar mode was 30% too low."}, "notes": ["The force constants are from frozen waves at 8 distinct wavevectors, on a superlattice that is at least 10 Å across.", "The LO–TO splitting is from Born charges and ε∞ found by perturbation theory with r²SCAN.", "The optical frequencies at Γ are without the shift of the longitudinal modes.", "The sums over the modes are given whether or not the crystal survives to each temperature, and leave out anharmonicity and thermal expansion.", "An instability between the calculated wavevectors could be missed, as could a weak one to a uniform strain.", "The Debye temperature is that of a Debye spectrum with the same mean frequency, and can lie far from the usual one, which rests on the sound waves.", "The dispersion's lines are in the reciprocal axes of the conventional cell, and run from Γ up to the wave that doubles the primitive cell. A point with * is interpolated, which is least sure for the lowest branches, and can make a real mode imaginary. At ζ = 0 the longitudinal modes have their shift for that direction. Only the lowest and the highest modes are listed, and … stands for the rest.", "Wavevectors q are in the reciprocal axes of the conventional cell.", "The remaining notes are on the crystal's structure and ground state.", "The gap in r²SCAN is typically 20 to 30% too narrow, by our tests."], "structure": {"cell": {"a": 5.259, "b": 9.394, "c": 9.626, "alpha": 97.14, "beta": 92.09, "gamma": 90.56}, "sites": [["Mg", "1a", 0, 0, 0], ["Mg", "1e", 0.5, 0.5, 0], ["Zr", "2i", 0.2436, 0.7529, 0.5096], ["H", "2i", 0.0549, 0.5904, 0.1256], ["H", "2i", 0.0874, 0.7702, 0.8332], ["H", "2i", 0.1778, 0.7405, 0.986], ["H", "2i", 0.2236, 0.1436, 0.8038], ["H", "2i", 0.3029, 0.6605, 0.2007], ["H", "2i", 0.3402, 0.2428, 0.0386], ["H", "2i", 0.4488, 0.3172, 0.1829], ["H", "2i", 0.4402, 0.0558, 0.8689], ["P", "2i", 0.2306, 0.0483, 0.3194], ["P", "2i", 0.2752, 0.4414, 0.6778], ["O", "2i", 0.0161, 0.1578, 0.3481], ["O", "2i", 0.0345, 0.3776, 0.599], ["O", "2i", 0.1604, 0.8138, 0.9223], ["O", "2i", 0.1626, 0.9092, 0.3803], ["O", "2i", 0.2263, 0.6286, 0.1078], ["O", "2i", 0.244, 0.449, 0.8358], ["O", "2i", 0.2636, 0.0145, 0.1622], ["O", "2i", 0.2769, 0.1054, 0.8886], ["O", "2i", 0.3284, 0.5934, 0.6393], ["O", "2i", 0.3557, 0.3347, 0.0981], ["O", "2i", 0.4779, 0.1149, 0.3897], ["O", "2i", 0.502, 0.3428, 0.6378]], "relaxed_in": "r²SCAN", "starting_structure": "a measured one from the Crystallography Open Database"}, "values": {"has_imaginary_modes": false, "highest_frequency_cm-1": 3774, "optical_frequencies_at_gamma_cm-1": [75, 78, 81, 87, 89, 94, 101, 106, 109, 132, 132, 140, 140, 145, 150, 158, 161, 164, 164, 178, 179, 190, 191, 195, 208, 209, 213, 217, 220, 223, 229, 234, 237, 238, 252, 252, 254, 258, 259, 268, 271, 279, 282, 298, 299, 299, 313, 318, 331, 336, 336, 344, 361, 369, 379, 385, 387, 394, 412, 412, 416, 420, 429, 429, 434, 448, 471, 481, 489, 508, 518, 528, 537, 542, 545, 554, 559, 576, 579, 593, 593, 600, 602, 625, 626, 651, 660, 690, 693, 721, 726, 762, 771, 797, 806, 815, 818, 857, 876, 953, 954, 969, 977, 982, 983, 986, 994, 999, 1031, 1038, 1038, 1047, 1072, 1088, 1088, 1160, 1187, 1601, 1602, 1614, 1616, 1661, 1681, 1682, 1698, 3131, 3142, 3154, 3166, 3387, 3389, 3502, 3506, 3533, 3538, 3698, 3700, 3713, 3716, 3772, 3773], "highest_longitudinal_frequency_at_gamma_cm-1": 3774, "frequencies_at_zone_boundary_cm-1": {"q = (0, 0, 1/2)": [41, 44, 59, 67, 71, 82, 83, 89, 90, 96, 101, 120, 121, 121, 130, 144, 152, 155, 162, 164, 171, 173, 181, 184, 196, 200, 200, 203, 209, 209, 216, 219, 224, 226, 229, 239, 242, 242, 248, 248, 251, 257, 258, 265, 286, 289, 291, 299, 305, 317, 336, 337, 339, 349, 361, 364, 380, 385, 387, 398, 400, 407, 409, 417, 418, 422, 426, 437, 459, 470, 480, 489, 519, 525, 531, 538, 541, 551, 555, 562, 574, 579, 592, 598, 602, 605, 619, 625, 654, 659, 692, 694, 722, 727, 762, 777, 797, 815, 818, 822, 857, 881, 954, 956, 969, 977, 982, 983, 985, 995, 999, 1030, 1037, 1040, 1049, 1079, 1082, 1158, 1164, 1184, 1601, 1602, 1613, 1617, 1665, 1682, 1683, 1698, 3131, 3145, 3154, 3169, 3391, 3399, 3505, 3507, 3538, 3538, 3699, 3701, 3717, 3723, 3772, 3773], "q = (0, 1/2, 0)": [48, 49, 60, 67, 78, 82, 87, 94, 107, 109, 111, 121, 123, 127, 130, 136, 144, 152, 157, 159, 169, 172, 178, 178, 181, 186, 190, 201, 207, 209, 215, 216, 229, 229, 234, 238, 239, 247, 253, 262, 265, 274, 276, 277, 279, 288, 294, 297, 314, 316, 324, 329, 332, 333, 352, 355, 377, 384, 386, 394, 395, 410, 412, 421, 427, 430, 436, 442, 448, 455, 489, 504, 505, 525, 530, 536, 542, 547, 553, 560, 582, 584, 587, 588, 600, 608, 625, 626, 650, 664, 685, 698, 722, 726, 761, 773, 802, 806, 810, 824, 862, 870, 953, 956, 975, 977, 983, 986, 993, 997, 1028, 1034, 1044, 1045, 1074, 1075, 1105, 1109, 1175, 1182, 1600, 1606, 1613, 1619, 1662, 1675, 1687, 1698, 3131, 3146, 3154, 3172, 3388, 3393, 3503, 3506, 3536, 3540, 3698, 3700, 3714, 3714, 3772, 3773], "q = (0, 1/2, 1/2)": [55, 59, 71, 72, 79, 82, 87, 96, 100, 101, 115, 117, 122, 123, 129, 133, 142, 143, 162, 167, 170, 173, 183, 186, 188, 189, 195, 201, 210, 211, 216, 217, 221, 221, 231, 232, 237, 246, 254, 259, 260, 263, 277, 279, 287, 288, 290, 301, 303, 309, 325, 332, 341, 345, 352, 352, 370, 385, 391, 402, 406, 409, 413, 414, 419, 429, 432, 437, 445, 445, 483, 516, 517, 518, 529, 537, 542, 548, 553, 559, 581, 586, 588, 590, 607, 610, 621, 624, 654, 663, 684, 696, 724, 727, 761, 776, 800, 809, 814, 824, 862, 872, 952, 956, 976, 976, 983, 986, 993, 996, 1025, 1033, 1041, 1044, 1058, 1067, 1100, 1121, 1176, 1176, 1601, 1604, 1612, 1619, 1665, 1675, 1688, 1697, 3129, 3147, 3154, 3169, 3390, 3398, 3503, 3506, 3534, 3539, 3699, 3700, 3716, 3716, 3772, 3774], "q = (1/2, 1/2, 0)": [66, 72, 83, 95, 98, 107, 110, 119, 120, 127, 135, 136, 145, 146, 151, 154, 162, 163, 170, 174, 179, 180, 185, 186, 189, 195, 201, 205, 206, 210, 211, 215, 226, 226, 230, 232, 238, 240, 249, 250, 256, 259, 261, 267, 276, 278, 284, 302, 310, 312, 317, 336, 339, 342, 344, 369, 369, 376, 379, 384, 388, 397, 398, 406, 413, 427, 433, 443, 452, 456, 466, 486, 493, 503, 540, 541, 549, 550, 571, 573, 579, 592, 603, 617, 623, 628, 630, 641, 657, 657, 683, 692, 719, 736, 761, 781, 792, 806, 811, 825, 870, 889, 942, 955, 974, 978, 986, 992, 995, 1007, 1024, 1030, 1032, 1038, 1074, 1075, 1087, 1089, 1179, 1194, 1596, 1599, 1612, 1617, 1666, 1682, 1685, 1699, 3144, 3167, 3170, 3190, 3386, 3393, 3503, 3505, 3532, 3535, 3699, 3700, 3713, 3714, 3771, 3772], "q = (1/2, 1/2, 1/2)": [68, 70, 73, 94, 96, 105, 116, 116, 123, 126, 130, 135, 143, 151, 154, 159, 161, 166, 166, 176, 177, 180, 180, 185, 193, 197, 202, 205, 206, 211, 217, 218, 227, 228, 229, 232, 234, 240, 245, 245, 250, 258, 267, 269, 282, 290, 290, 299, 309, 315, 317, 325, 331, 334, 345, 357, 373, 376, 376, 381, 386, 399, 402, 406, 425, 436, 439, 440, 452, 458, 460, 485, 500, 504, 527, 539, 548, 556, 566, 570, 581, 598, 610, 614, 619, 626, 633, 636, 656, 657, 681, 693, 720, 736, 761, 781, 792, 806, 812, 826, 871, 888, 942, 954, 974, 978, 987, 993, 994, 1005, 1025, 1029, 1031, 1040, 1069, 1079, 1085, 1090, 1179, 1193, 1596, 1599, 1613, 1616, 1668, 1683, 1684, 1698, 3145, 3168, 3168, 3188, 3387, 3392, 3502, 3506, 3532, 3535, 3700, 3700, 3713, 3714, 3771, 3772], "q = (1/2, 0, 0)": [70, 85, 92, 107, 111, 115, 115, 120, 125, 129, 138, 141, 143, 146, 148, 151, 160, 162, 166, 167, 173, 177, 182, 183, 187, 189, 199, 203, 205, 208, 214, 216, 218, 230, 231, 234, 239, 240, 244, 252, 258, 267, 270, 276, 278, 282, 288, 299, 301, 302, 314, 336, 339, 340, 344, 364, 375, 375, 380, 383, 385, 396, 406, 408, 413, 430, 433, 438, 453, 459, 461, 485, 496, 502, 539, 541, 546, 549, 568, 574, 583, 593, 606, 610, 626, 629, 635, 638, 657, 658, 684, 695, 726, 728, 768, 770, 793, 809, 810, 826, 870, 889, 940, 957, 976, 976, 981, 991, 1003, 1005, 1026, 1030, 1034, 1035, 1073, 1076, 1088, 1091, 1186, 1187, 1597, 1598, 1614, 1616, 1666, 1682, 1685, 1699, 3144, 3164, 3175, 3191, 3389, 3389, 3502, 3505, 3533, 3535, 3699, 3700, 3713, 3713, 3771, 3771], "q = (1/2, 0, 1/2)": [74, 84, 87, 99, 106, 114, 116, 120, 123, 125, 134, 144, 146, 151, 155, 158, 160, 161, 165, 167, 173, 174, 179, 185, 190, 193, 199, 200, 206, 208, 212, 219, 220, 224, 233, 233, 236, 237, 246, 248, 265, 266, 272, 274, 278, 286, 288, 302, 306, 309, 320, 326, 327, 338, 343, 362, 363, 374, 379, 381, 389, 397, 401, 406, 421, 433, 439, 440, 454, 455, 470, 482, 498, 502, 532, 535, 551, 553, 571, 572, 582, 596, 609, 611, 620, 627, 634, 635, 655, 656, 683, 694, 727, 729, 769, 770, 794, 809, 810, 827, 870, 889, 941, 955, 976, 977, 983, 991, 1001, 1004, 1026, 1029, 1035, 1036, 1069, 1078, 1086, 1093, 1184, 1186, 1597, 1598, 1614, 1616, 1668, 1683, 1684, 1698, 3145, 3163, 3174, 3190, 3388, 3390, 3501, 3506, 3533, 3535, 3699, 3700, 3713, 3714, 3771, 3772]}, "dispersion_cm-1": {"(ζ, 0, 0)": {"ζ = 0": [0, 0, 0, 75, 78, 81, 87, 89, 96, 101, 107, 109, 132, 133, 140, 140, 146, "…", 3700, 3714, 3716, 3772, 3773], "ζ = 1/4*": [51, 56, 72, 82, 91, 100, 105, 109, 117, 122, 126, 131, 132, 139, 140, "…", 3700, 3713, 3715, 3772, 3772], "ζ = 1/2": [70, 85, 92, 107, 111, 115, 115, 120, 125, 129, 138, 141, 143, 146, 148, "…", 3699, 3700, 3713, 3713, 3771, 3771]}, "(0, ζ, 0)": {"ζ = 0": [0, 0, 0, 75, 79, 81, 88, 89, 96, 101, 107, 109, 132, 133, 140, 140, 145, 150, "…", 3700, 3713, 3716, 3772, 3773], "ζ = 1/4*": [24, 32, 49, 67, 81, 84, 89, 94, 96, 102, 110, 114, 118, 137, 139, "…", 3700, 3713, 3715, 3772, 3773], "ζ = 1/2": [48, 49, 60, 67, 78, 82, 87, 94, 107, 109, 111, 121, 123, 127, 130, "…", 3700, 3714, 3714, 3772, 3773]}, "(0, 0, ζ)": {"ζ = 0": [0, 0, 0, 75, 78, 81, 87, 89, 96, 101, 107, 109, 132, 134, 140, 140, 148, "…", 3701, 3716, 3723, 3773, 3773], "ζ = 1/4*": [25, 27, 56, 69, 74, 78, 85, 89, 93, 98, 100, 116, 120, 130, 136, "…", 3701, 3716, 3723, 3772, 3773], "ζ = 1/2": [41, 44, 59, 67, 71, 83, 83, 89, 90, 96, 101, 120, 121, 121, 130, "…", 3701, 3717, 3723, 3772, 3773]}}, "density_of_states": {"bin_width_cm-1": 200, "percent_of_modes": [19, 24, 15, 10, 8, 8, 0, 1, 5, 0, 0, 0, 0, 0, 0, 3, 1, 3, 4]}, "mean_frequency_cm-1": 873, "mean_frequency_by_element_cm-1": {"Mg": 325, "Zr": 231, "H": 1682, "P": 650, "O": 471}, "debye_temperature_of_the_mean_frequency_K": 1675, "widest_gap_cm-1": 1430, "branch_groups": [{"branches": 88, "range_cm-1": [0, 641], "kinetic_energy_percent": {"O": 65, "H": 13}}, {"branches": 2, "range_cm-1": [650, 666], "kinetic_energy_percent": {"H": 67, "O": 24}}, {"branches": 2, "range_cm-1": [681, 701], "kinetic_energy_percent": {"H": 76, "O": 19}}, {"branches": 2, "range_cm-1": [719, 736], "kinetic_energy_percent": {"H": 84, "O": 14}}, {"branches": 2, "range_cm-1": [760, 781], "kinetic_energy_percent": {"H": 90}}, {"branches": 4, "range_cm-1": [792, 828], "kinetic_energy_percent": {"H": 89}}, {"branches": 2, "range_cm-1": [857, 889], "kinetic_energy_percent": {"H": 91}}, {"branches": 2, "range_cm-1": [940, 957], "kinetic_energy_percent": {"H": 90}}, {"branches": 16, "range_cm-1": [969, 1194], "kinetic_energy_percent": {"O": 69, "P": 29}}, {"branches": 2, "range_cm-1": [1596, 1606], "kinetic_energy_percent": {"H": 93}}, {"branches": 2, "range_cm-1": [1612, 1619], "kinetic_energy_percent": {"H": 93}}, {"branches": 1, "range_cm-1": [1661, 1668], "kinetic_energy_percent": {"H": 93}}, {"branches": 2, "range_cm-1": [1675, 1688], "kinetic_energy_percent": {"H": 94}}, {"branches": 1, "range_cm-1": [1697, 1699], "kinetic_energy_percent": {"H": 94}}, {"branches": 4, "range_cm-1": [3129, 3202], "kinetic_energy_percent": {"H": 94}}, {"branches": 2, "range_cm-1": [3386, 3409], "kinetic_energy_percent": {"H": 94}}, {"branches": 2, "range_cm-1": [3501, 3508], "kinetic_energy_percent": {"H": 95}}, {"branches": 2, "range_cm-1": [3532, 3542], "kinetic_energy_percent": {"H": 95}}, {"branches": 2, "range_cm-1": [3698, 3702], "kinetic_energy_percent": {"H": 94}}, {"branches": 2, "range_cm-1": [3713, 3724], "kinetic_energy_percent": {"H": 94}}, {"branches": 2, "range_cm-1": [3771, 3774], "kinetic_energy_percent": {"H": 94}}], "zero_point_energy_meV_per_atom": 162.4, "vibrational_free_energy_meV_per_atom": {"50 K": 162, "100 K": 161, "200 K": 155, "298 K": 144, "600 K": 82, "1000 K": -44}, "vibrational_entropy_J_per_K_mol_atoms": {"50 K": 0.8, "100 K": 3.2, "200 K": 8.7, "298 K": 13.6, "600 K": 25.0, "1000 K": 35.2}, "isochoric_heat_capacity_J_per_K_mol_atoms": {"50 K": 1.9, "100 K": 5.4, "200 K": 10.6, "298 K": 13.8, "600 K": 18.6, "1000 K": 21.1}, "isochoric_specific_heat_at_298_K_J_per_g_K": 0.878, "mean_on_site_force_constant_N_per_m": {"Mg": 187, "Zr": 393, "H": 267, "P": 1013, "O": 423}, "rms_displacement_along_one_axis_at_298_K_Å": {"Mg": 0.096, "Zr": 0.074, "H": 0.204, "P": 0.076, "O": 0.115}, "rms_displacement_along_one_axis_at_0_K_Å": {"Mg": 0.054, "Zr": 0.034, "H": 0.15, "P": 0.04, "O": 0.065}, "rms_displacement_by_axis_at_298_K_Å": {"Mg": {"a": 0.098, "b": 0.102, "c": 0.088}, "Zr": {"a": 0.071, "b": 0.076, "c": 0.076}, "H": {"a": 0.196, "b": 0.21, "c": 0.202}, "P": {"a": 0.076, "b": 0.079, "c": 0.074}, "O": {"a": 0.114, "b": 0.115, "c": 0.115}}}, "ground_state": {"method": "r²SCAN", "program": "dft", "energy_above_hull_meV_per_atom": 0, "magnetic_order": "none"}, "notes_on_the_results": {"notes": ["The zone's boundary is listed only where a wave doubles the cell. The softest mode there has 45% of its kinetic energy on O, 34% on Zr and 20% on P, and moves the atoms mostly along b."]}, "run_times": {"this_property": ["r²SCAN single point, 666 runs: from 8 s (48 atoms, 32 k-points) to 92 s (96 atoms, 16 k-points) on 16 vCPUs, summing to 4.0 h.", "r²SCAN DFPT permittivity and Born charges with their ground state (48 atoms, 24 k-points, further k-points of its own for the field's response): 49 s on 16 vCPUs (AMD EPYC).", "phonopy, phonon spectrum and thermal properties from given force constants (48 atoms): 28 s on 4 vCPUs (AMD EPYC).", "phonopy, phonon density of states from given force constants (48 atoms): 10 s on 4 vCPUs (AMD EPYC).", "phonopy, phonon dispersion from given force constants (48 atoms): 3 s on 4 vCPUs (AMD EPYC).", "Together these used 64 vCPU-hours."]}}